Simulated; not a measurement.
{"layers_of": "C6H6", "formula": "C6H6", "series": "Only the coverage changes.", "abbreviations": {"C6H6": "benzene, C6H6"}, "face": "TiN(100)", "about": "Part of a network of reactions for the thermal atomic layer deposition of TiN on itself. The slab was cut from the crystal at rev-vdW-DF2's lattice (a = 4.230 Å), and is 6.4 Å thick, with its lowest 50% of atoms held and N and Ti outermost. In rev-vdW-DF2 it had the lowest surface energy of 6 endings with the film's own formula, of 6 low-index faces that aren't polar, each in its smallest cell. In rev-vdW-DF2's tests of this slab with Cl, CO and an adatom, a finer k-mesh than the energies' moved an energy of adsorption by up to 0.03 eV (1.4%), a wider cell (where the site was the same) by 0.010 eV (0.5%), and more held layers by 0.12 eV (6.2%), where the percentages are of those energies' mean size. Its low work function can bring the program's warning of density in the vacuum, but 7.5 Å more vacuum moved the energies of NH₃, NH₂ and Br by under 0.001 eV (0.1% of their binding). Vibrations are taken on a rigid slab, so by the reduced mass the stretch of a bond to one of its N, other than H's, can be a quarter or more too low.", "method": "Plane-wave PAW DFT in our DFT code. rev-vdW-DF2 made the structures and vibrations, from starts that learned potentials proposed, and r²SCAN+rVV10, optB88-vdW and RPBE are single points on those structures. optB88-vdW is close kin to rev-vdW-DF2, so their agreement shows little. RPBE has no dispersion, so it binds large fragments too weakly, to the slab and to each other. A star marks what is adsorbed. Energies are electronic, with no zero-point energy unless they say so. PET-MAD ran with D3 dispersion. The slab is Ti60N60, with its lowest 60 atoms held, in a cell of 1.34 nm² by 27.5 Å, with a dipole correction. Its k-mesh is 2×2 shifted for structures and 2×2 shifted for energies, which are extrapolated from a Gaussian smearing of 0.2 eV. Each energy had a search for lower electronic states. rev-vdW-DF2's also tested for a magnet, and the other methods have spin only where it found one. Each layer is the lowest that was found with every copy whole and touching the slab, and with no atom of the slab over about 1.8 Å from its site. It has to repeat with the cell, so an order that doesn't fit is missed. Copies may not come within bonding distance, of about 1.25 single bonds, except by metal, Si or B atoms, or as bare P. Nothing here tests a layer against breaking up, or against a compound of the film. The cell holds only a few copies, and some counts can't pack evenly in it. So where the binding jumps, and by how much, depends on the cell as well as on the ligand. ", "known_errors": ["Against 9 binding energies of H, O and small molecules on Ru, Rh and Ir, derived from measurements, the mean absolute error was 0.33 eV (29% of the mean size) in rev-vdW-DF2, 0.49 (43%) in r²SCAN+rVV10, 0.33 (29%) in optB88-vdW and 0.29 (25%) in RPBE. In rev-vdW-DF2, all of them were too strong. RPBE's error is mostly that of NH₃ and two alkanes, which it binds too weakly or not at all. In rev-vdW-DF2, 7 differences between them of over 0.2 eV (0.61 on average) were 25% off, and 100% had the right sign. So rev-vdW-DF2 missed our pass mark (0.2 eV and 25%, with differences under 50% off and 85% right in sign). Trends between faces are barely tested. No measured case had a halogen, a precursor or a large ligand, or was on Mo or a compound.", "Against the 7 densest layers seen in vacuum on Ru and Rh, the mean absolute error was 0.10 of a layer (17% of the mean size) in rev-vdW-DF2, 0.14 (23%) in r²SCAN+rVV10, 0.10 (17%) in optB88-vdW and 0.08 (14%) in RPBE. Ours end where one more molecule binds by under 30 kT, partly at assumed temperatures, and Cl's and Br's were 56% and 31% too dense in rev-vdW-DF2, though slow sticking may limit the measured ones. Against 2 measured falls of binding with coverage on Ru, the mean absolute error was 0.18 eV (41% of the mean size) in rev-vdW-DF2, 0.15 (34%) in r²SCAN+rVV10, 0.18 (40%) in optB88-vdW and 0.07 (16%) in RPBE. So rev-vdW-DF2 met our pass mark (20% in the layers, and 0.2 eV and 50% in the falls). No measured case was of a large ligand, or on Mo or a compound.", "For 42 random fragments and faces, a search twice as long from another seed differed by 0.010 eV a copy on average over 216 counts (4% of their mean change with coverage), and 0.24 at worst, where no atom of the slab had moved by over 0.8 Å. Where one had, it was 0.037 eV a copy on average over 69 counts (11% of their mean change with coverage), and 0.23 at worst.", "In 54 random cases with no spin in the narrower cells, VASP's r²SCAN+rVV10 gave the changes in a copy's mean energy with coverage within 0.011 eV of this program's on average (2.4% of their mean size), and 0.05 eV at worst."], "search": "At each count the learned potential PET-MAD began 64 to 96 relaxations, of ordered and random arrangements and of changes to the lowest. Another learned potential also ranked the lowest, with short anneals. DFT relaxed up to 5 of each count, and a lower one may exist.", "reaction": "C6H6(g) → C6H6*", "how_to_read": "A further copy's energy is the mean for those added since the row before. Structures have z from the clean slab's highest atom, and leave out H. Distances between copies leave out H.", "clean_face_in_rev-vdW-DF2": {"sides_Å": [[12.33, 0.0], [-5.8, 10.88]], "repeats_of_its_smallest_cell": 15, "work_function_eV": 3.18, "highest_atoms_Å": "Ti -0.35 7.62 -2.17; Ti 2.55 8.34 -2.17; Ti 5.45 9.07 -2.17; Ti 0.37 4.72 -2.17; Ti 3.27 5.44 -2.17; Ti 6.18 6.17 -2.17; Ti -3.25 6.89 -2.17; Ti 1.10 1.81 -2.17; Ti 4.00 2.54 -2.17; Ti 6.90 3.26 -2.17; Ti 9.80 3.99 -2.17; Ti -3.98 9.79 -2.17; Ti -1.08 10.52 -2.17; Ti 7.63 0.36 -2.17; Ti 10.53 1.09 -2.17; N -2.17 8.71 -2.15; N 0.74 9.43 -2.15; N 3.64 10.16 -2.15; N -1.44 5.80 -2.15; N 1.46 6.53 -2.15; N 4.36 7.25 -2.15; N 7.26 7.98 -2.15; N -0.72 2.90 -2.15; N 2.19 3.63 -2.15; N 5.09 4.35 -2.15; N 7.99 5.08 -2.15; N 0.01 0.00 -2.15; N 2.91 0.73 -2.15; N 5.81 1.45 -2.15; N 8.72 2.18 -2.15; Ti -2.17 8.71 -0.15; Ti 0.74 9.43 -0.15; Ti 3.64 10.16 -0.15; Ti -1.44 5.80 -0.15; Ti 1.46 6.53 -0.15; Ti 4.36 7.25 -0.15; Ti 7.26 7.98 -0.15; Ti -0.72 2.90 -0.15; Ti 2.19 3.63 -0.15; Ti 5.09 4.35 -0.15; Ti 7.99 5.08 -0.15; Ti 0.01 0.00 -0.15; Ti 2.91 0.73 -0.15; Ti 5.81 1.45 -0.15; Ti 8.72 2.18 -0.15; N -0.35 7.62 0.00; N 2.55 8.34 0.00; N 5.45 9.07 0.00; N 0.37 4.72 0.00; N 3.27 5.44 0.00; N 6.18 6.17 0.00; N -3.25 6.89 0.00; N 1.10 1.81 0.00; N 4.00 2.54 0.00; N 6.90 3.26 0.00; N 9.80 3.99 0.00; N -3.98 9.79 0.00; N -1.08 10.52 0.00; N 7.63 0.36 0.00; N 10.53 1.09 0.00"}, "layers": [{"copies": 1, "per_nm²": 0.7, "each_further_copy_eV": {"rev-vdW-DF2": -0.65, "r²SCAN+rVV10": -0.79, "optB88-vdW": -0.79, "RPBE": 0.36, "range": "1.15 eV, 178% of their mean size (0.14 eV without RPBE)", "signs": "differ, but only by RPBE's"}, "in_rev-vdW-DF2": {"copies_by_their_bonds": {"no bond to the slab": 1}, "mean_bader_charge_e": -0.05, "work_function_eV": 2.97, "largest_move_of_a_slab_atom_Å": 0.06, "structure_Å": "C 1.77 4.77 2.94; C 1.02 5.95 2.94; C -0.38 5.90 2.94; C -1.03 4.66 2.94; C -0.28 3.48 2.94; C 1.12 3.53 2.94"}}, {"copies": 2, "per_nm²": 1.5, "each_further_copy_eV": {"rev-vdW-DF2": -0.67, "r²SCAN+rVV10": -0.81, "optB88-vdW": -0.83, "RPBE": 0.44, "range": "1.27 eV, 185% of their mean size (0.16 eV without RPBE)", "signs": "differ, but only by RPBE's"}, "mean_of_all_copies_eV": {"rev-vdW-DF2": -0.66, "r²SCAN+rVV10": -0.8, "optB88-vdW": -0.81, "RPBE": 0.4}, "in_rev-vdW-DF2": {"copies_by_their_bonds": {"no bond to the slab": 2}, "to_the_nearest_other_copy_Å": "4.17", "mean_bader_charge_e": -0.07, "work_function_eV": 2.88, "largest_move_of_a_slab_atom_Å": 0.06, "structure_Å": "C -4.64 11.03 2.95; C -5.44 9.88 2.93; C -4.84 8.62 2.93; C -3.44 8.50 2.95; C -2.65 9.65 2.97; C -3.25 10.92 2.97; C 6.14 4.38 2.97; C 5.50 3.14 2.95; C 6.25 1.96 2.93; C 7.65 2.03 2.94; C 8.30 3.27 2.96; C 7.54 4.45 2.97"}}, {"copies": 3, "per_nm²": 2.2, "each_further_copy_eV": {"rev-vdW-DF2": -0.67, "r²SCAN+rVV10": -0.82, "optB88-vdW": -0.86, "RPBE": 0.56, "range": "1.42 eV, 195% of their mean size (0.19 eV without RPBE)", "signs": "differ, but only by RPBE's"}, "mean_of_all_copies_eV": {"rev-vdW-DF2": -0.66, "r²SCAN+rVV10": -0.81, "optB88-vdW": -0.83, "RPBE": 0.46}, "in_rev-vdW-DF2": {"copies_by_their_bonds": {"no bond to the slab": 3}, "to_the_nearest_other_copy_Å": "3.96 to 3.97", "mean_bader_charge_e": -0.08, "work_function_eV": 2.87, "largest_move_of_a_slab_atom_Å": 0.05, "structure_Å": "C 3.70 8.16 3.04; C 3.00 9.37 3.06; C 1.60 9.37 2.99; C 0.91 8.16 2.90; C 1.61 6.95 2.88; C 3.01 6.95 2.95; C -3.17 11.48 2.86; C -4.57 11.50 2.89; C -5.28 10.30 3.03; C -4.59 9.09 3.14; C -3.20 9.07 3.12; C -2.49 10.27 2.98; C 8.09 3.95 2.88; C 8.84 5.13 2.95; C 10.24 5.06 3.03; C 10.88 3.82 3.06; C 10.12 2.64 2.99; C 8.73 2.71 2.90"}}, {"copies": 4, "per_nm²": 3.0, "each_further_copy_eV": {"rev-vdW-DF2": -0.48, "r²SCAN+rVV10": -0.55, "optB88-vdW": -0.66, "RPBE": 0.19, "range": "0.85 eV, 181% of their mean size (0.18 eV without RPBE)", "signs": "differ, but only by RPBE's"}, "mean_of_all_copies_eV": {"rev-vdW-DF2": -0.62, "r²SCAN+rVV10": -0.74, "optB88-vdW": -0.79, "RPBE": 0.39}, "in_rev-vdW-DF2": {"copies_by_their_bonds": {"no bond to the slab": 4}, "to_the_nearest_other_copy_Å": "3.62 to 3.75", "mean_bader_charge_e": -0.06, "work_function_eV": 2.78, "largest_move_of_a_slab_atom_Å": 0.04, "structure_Å": "C 3.62 11.44 3.18; C 3.42 10.11 2.81; C 2.23 9.46 3.14; C 1.24 10.14 3.85; C 1.43 11.47 4.23; C 2.63 12.12 3.90; C -1.39 5.73 2.81; C -1.58 4.40 3.20; C -0.62 3.74 3.97; C 0.55 4.42 4.34; C 0.75 5.74 3.95; C -0.22 6.40 3.19; C -2.35 10.97 2.85; C -3.47 11.80 2.85; C -4.76 11.26 2.97; C -4.92 9.88 3.09; C -3.80 9.03 3.08; C -2.53 9.58 2.96; C 5.20 4.26 2.81; C 6.56 4.39 3.13; C 7.01 5.53 3.80; C 6.11 6.54 4.13; C 4.76 6.43 3.78; C 4.31 5.29 3.12"}}, {"copies": 6, "per_nm²": 4.5, "each_further_copy_eV": {"rev-vdW-DF2": -0.22, "r²SCAN+rVV10": -0.26, "optB88-vdW": -0.41, "RPBE": 0.47, "range": "0.88 eV, 259% of their mean size (0.19 eV without RPBE)", "signs": "differ, but only by RPBE's"}, "mean_of_all_copies_eV": {"rev-vdW-DF2": -0.48, "r²SCAN+rVV10": -0.58, "optB88-vdW": -0.66, "RPBE": 0.42}, "in_rev-vdW-DF2": {"copies_by_their_bonds": {"no bond to the slab": 6}, "to_the_nearest_other_copy_Å": "3.27 to 3.49", "mean_bader_charge_e": -0.03, "work_function_eV": 2.67, "largest_move_of_a_slab_atom_Å": 0.02, "structure_Å": "C 5.64 7.04 3.52; C 4.39 7.09 2.90; C 3.37 7.89 3.43; C 3.60 8.61 4.61; C 4.84 8.54 5.24; C 5.86 7.76 4.70; C 1.28 -0.22 3.52; C 0.03 -0.16 2.90; C -0.98 0.63 3.43; C -0.76 1.35 4.61; C 0.48 1.28 5.24; C 1.50 0.50 4.69; C 3.46 3.41 3.52; C 2.21 3.46 2.90; C 1.20 4.26 3.43; C 1.42 4.98 4.61; C 2.66 4.91 5.24; C 3.68 4.13 4.70; C 8.04 1.31 4.33; C 7.57 2.15 3.32; C 7.14 3.44 3.63; C 7.19 3.90 4.95; C 7.67 3.06 5.96; C 8.09 1.76 5.65; C -2.11 4.95 4.35; C -2.58 5.77 3.33; C -3.02 7.06 3.62; C -2.98 7.54 4.93; C -2.50 6.71 5.95; C -2.07 5.42 5.67; C 5.87 -2.31 4.34; C 5.39 -1.48 3.33; C 4.96 -0.19 3.63; C 5.01 0.27 4.94; C 5.48 -0.56 5.96; C 5.92 -1.86 5.65"}}], "denser_layers": "With 7 copies PET-MAD's relaxations left no such layer: a copy rose out of contact with the slab (24 starts); two copies came within bonding distance (8 starts). DFT didn't try that count. So the last row is where the search ended, and a real layer may saturate before or after it.", "whether_the_methods_agree_on_further_copies": {"margin_eV": 0.05, "on_each_member's_sign": {"agree": 0, "disagree": 5}, "on_each_pair's_order": {"agree": 2, "disagree": 5, "too_close_to_tell": 3}}, "run_times": ["a search for a fragment's layers with the learned potential PET-MAD (216 atoms): 3,242 s on 16 vCPUs (AMD EPYC).", "anneals by molecular dynamics, and relaxations with a learned potential, and not DFT, 5 runs (132 to 192 atoms): 65 to 160 s each on one shared H100.", "relaxations with a learned potential, and not DFT, 5 runs (132 to 192 atoms): 2 to 6 s each on one shared H100.", "rev-vdW-DF2 relaxation of a slab in our DFT code, 23 runs (120 to 192 atoms): 53 to 1,089 s each on 16 vCPUs (AMD EPYC, Intel Xeon).", "rev-vdW-DF2 single point on a slab in our DFT code, with a search for lower electronic states, 7 runs (120 to 192 atoms): 42 to 1,489 s each on 16 vCPUs (AMD EPYC, Intel Xeon).", "r²SCAN+rVV10 single point on a slab in our DFT code, with a search for lower electronic states, 6 runs (120 to 192 atoms): 276 to 661 s each on 16 vCPUs (AMD EPYC, Intel Xeon).", "optB88-vdW single point on a slab in our DFT code, with a search for lower electronic states, 6 runs (120 to 192 atoms): 49 to 169 s each on 16 vCPUs (AMD EPYC, Intel Xeon).", "RPBE single point on a slab in our DFT code, with a search for lower electronic states, 6 runs (120 to 192 atoms): 39 to 89 s each on 16 vCPUs (AMD EPYC, Intel Xeon)."]}